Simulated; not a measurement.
{"formula": "CaCr2S4", "space_group": "Imma", "property": "band gap and magnetic moments under pressure", "method": {"name": "r²SCAN, from cells of slightly less and more volume with the shape and atoms relaxed, at 0 K", "program": "dft", "known_error": "In our tests of r²SCAN on nine mostly stiff crystals without moments, the gap's dE/d ln V was on average 1.0 eV from the measured one and its dE/dP 7 meV per GPa, though a soft crystal's error per GPa can be many times that, and those tests say nothing of a magnet's slopes."}, "notes": ["The remaining notes are on the crystal's structure and ground state.", "r²SCAN can choose the wrong magnetic order, or give one to a crystal that really has none."], "caution": "The crystal's structure or ground state is in some doubt; see the notes after the results.", "structure": {"cell": {"a": 7.258, "b": 7.403, "c": 10.183}, "sites": [["Ca", "4a", 0, 0, 0], ["Cr", "4b", 0, 0, 0.5], ["Cr", "4c", 0.25, 0.25, 0.25], ["S", "8h", 0, 0.0277, 0.2642], ["S", "8i", 0.2209, 0.25, 0.4905]], "relaxed_in": "r²SCAN", "starting_structure": "a calculated one from the Alexandria database"}, "values": {"gap_slope_with_pressure_meV_per_GPa": -47.3, "gap_slope_with_log_volume_eV": 3.38, "least_direct_gap_slope_with_log_volume_eV": 3.5, "log_moment_slope_with_log_volume": 0.38, "hydrostatic_bulk_modulus_GPa": 71.6}, "ground_state": {"method": "r²SCAN", "program": "dft", "energy_above_hull_meV_per_atom": 51, "band_gap_eV": 1.12, "magnetic_order": "ferromagnetic"}, "notes_on_the_results": {"notes": ["With 2% less and more volume (steps of 0.02 in ln V), and the shape and atoms relaxed, in the same magnetic order, the pressure changes by +1.50 and −1.37 GPa, which is a bulk modulus of 71.6 GPa. Each 1% of volume changes a by 0.29%, b by 0.41% and c by 0.30%.", "The r²SCAN gap changes by −71 meV when squeezed and by +64 meV when stretched, so dE/d ln V is 3.38 eV and dE/dP is −47.3 meV per GPa.", "The least direct gap changes by −72 meV when squeezed and by +68 meV when stretched, so its dE/d ln V is 3.50 eV and its dE/dP is −48.8 meV per GPa.", "The integral of the spin density's size, which is 0.98 μB per atom, changes by −0.74% when squeezed and by +0.76% when stretched, so d ln m/d ln V is 0.38. The net moment doesn't change.", "The remaining notes are on the crystal's structure and ground state.", "The gap depends on the magnetic order: on the k-points of the final runs in r²SCAN, an order with opposed spins at +12.1 meV per Cr has a gap about 0.4 eV wider than the given order's.", "Without a U, the gap in r²SCAN of a compound with moments on an open d shell can be several times too narrow."]}, "run_times": {"this_property": ["r²SCAN relaxation in a fixed cell, 6 runs (14 atoms, 5×5×5 k-mesh, spin-polarised): from 9 s (2 steps) to 26 s (4 steps) on 16 vCPUs, summing to 92 s.", "r²SCAN single point with band energies, 3 runs (14 atoms, 5×5×5 k-mesh, bands at 20 k-points, spin-polarised): 8 to 18 s each on 16 vCPUs, summing to 34 s.", "Together these used 34 vCPU-minutes."]}}